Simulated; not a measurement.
{"formula": "LaYCo", "space_group": "Cm", "property": "plasma frequency and Fermi velocity", "method": {"name": "r²SCAN", "program": "The DFT code and BoltzTraP2 26.3.1", "known_error": "In our tests on 28 metals, its plasma frequencies missed the measured ones by 13% in the median and were mostly too high, most of all in the magnets Fe and FeSn, at 1.7 and 2.6 times the measured."}, "notes": ["BoltzTraP2 interpolated the bands from 1351 irreducible k-points. The sums over the Fermi surface are at 300 K, without spin–orbit coupling. The plasma frequency is Drude's, unscreened. All electrons are taken to have one mean free path λ, which isn't calculated. Correlations that make electrons heavier are left out.", "These are the figures of the magnetic order that is given, and can change much with that order.", "The remaining notes are on the crystal's structure and ground state.", "r²SCAN puts the magnetic metals Cr, Fe and Co too low in energy beside many of their compounds, so one that has been made can seem unstable, most of all where that element is among its competing phases.", "r²SCAN can give a metal moments that are too large, or that the real one lacks, and can choose the wrong order."], "structure": {"cell": {"a": 13.181, "b": 3.605, "c": 8.349, "beta": 125.81}, "sites": [["La", "2a", 0, 0, 0], ["La", "2a", 0.4206, 0, 0.341], ["Y", "2a", 0.1717, 0, 0.8084], ["Y", "2a", 0.7565, 0, 0.484], ["Co", "2a", 0.4672, 0, 0.6955], ["Co", "2a", 0.7034, 0, 0.1016]], "relaxed_in": "r²SCAN", "starting_structure": "a calculated one from the Alexandria database"}, "values": {"plasma_frequency_eV": 1.32, "rms_fermi_velocity_1e5_m_per_s": 1.5, "resistivity_times_mean_free_path_1e-16_ohm_m2": 45.9, "lowest_plasma_frequency_eV": 0.98, "highest_plasma_frequency_eV": 1.71, "resistivity_times_mean_free_path_along_best_axis_1e-16_ohm_m2": 30.3, "resistivity_times_mean_free_path_along_worst_axis_1e-16_ohm_m2": 69.4}, "ground_state": {"method": "r²SCAN", "program": "dft", "energy_above_hull_meV_per_atom": 78, "magnetic_order": "antiferromagnetic"}, "notes_on_the_results": {"notes": ["The plasma frequency is 1.71 eV along b, 1.17 normal to the bc plane and 0.98 along c, with a root mean square of 1.32. On their own k-mesh, these sums have 0.80 states per eV and atom at the Fermi level.", "The resistivity times λ is 30.3 × 10⁻¹⁶ Ω m² along b, 55.6 at 5° from the normal to the bc plane and 69.4 at 5° from c, with a harmonic mean of 45.9.", "The remaining notes are on the crystal's structure and ground state.", "Another structure of this formula, one from Alexandria in space group Immm, lies 7 meV per atom below the crystal."]}, "run_times": {"this_property": ["r²SCAN single point with band energies, 9 runs (12 atoms, 324 k-points, spin-polarised): from 2.3 min (bands at 514 k-points) to 3.3 min (bands at 451 k-points) on 16 vCPUs, summing to 24 min.", "BoltzTraP2, band interpolation and Boltzmann transport, 4 runs (12 atoms): from 3 s (14 bands, 69 irreducible k-points) to 10 s (16 bands, 1,351 irreducible k-points) on 4 vCPUs (AMD EPYC), summing to 19 s.", "Together these used 6.4 vCPU-hours."]}}